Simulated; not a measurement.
{"formula": "CoSCl", "space_group": "C2/m", "property": "electric field gradients and quadrupole couplings", "method": {"name": "r²SCAN+rVV10", "program": "dft", "known_error": "In our tests on 74 crystals, 83 quadrupole couplings of various elements lay typically 10% from the measured ones, and within 25% four times in five, though small ones can be far off."}, "notes": ["The gradients are for atoms at rest. Vzz is the tensor's principal value of largest size. A coupling is the size of eQVzz/h, for the isotope's tabulated quadrupole moment Q (Stone, IAEA, INDC(NDS)-0833, 2021)."], "caution": "Some of these results are doubtful; see the notes after them.", "structure": {"cell": {"a": 12.412, "b": 3.235, "c": 5.839, "beta": 116.35}, "sites": [["Co", "4i", 0.2484, 0, 0.2387], ["S", "4i", 0.3525, 0, 0.0199], ["Cl", "4i", 0.1323, 0, 0.4652]], "relaxed_in": "r²SCAN+rVV10", "starting_structure": "a calculated one from the Open Quantum Materials Database"}, "values": {"sites": {"Co": {"Vzz_1e21_V_per_m2": 1.14, "asymmetry": 0.98, "isotope": "59Co", "quadrupole_coupling_size_MHz": 11.5, "highest_NQR_line_MHz": 2.21}, "S": {"Vzz_1e21_V_per_m2": -5.47, "asymmetry": 0.6, "isotope": "33S", "quadrupole_coupling_size_MHz": 9.17, "highest_NQR_line_MHz": 4.85}, "Cl": {"Vzz_1e21_V_per_m2": 4.78, "asymmetry": 0.09, "Vzz_axis": "at 49° to its shortest bond (to Co)", "isotope": "35Cl", "quadrupole_coupling_size_MHz": 9.45, "highest_NQR_line_MHz": 4.73}}}, "ground_state": {"method": "r²SCAN+rVV10", "program": "dft", "energy_above_hull_meV_per_atom": 71, "magnetic_order": "none"}, "notes_on_the_results": {"notes": ["By Löwdin's projections, Cl's p orbital along the axis of Vzz holds 1.76 electrons, and the two across it 1.83 each on average. These counts move charge from anions to cations, so they compare only between sites with like neighbours, and to about 0.03 electron. In our tests an imbalance of under 0.2 electron followed the gradient poorly.", "Where the asymmetry is near 1, Vzz's sign and axis say little.", "The remaining notes are on the crystal's structure and ground state.", "At its size, the gap in r²SCAN+rVV10 is typically 20 to 40% too narrow, by our tests, and can be under half the real one."]}, "run_times": {"this_property": ["r²SCAN+rVV10 single point with electric field gradients (6 atoms, 384 k-points): 20 s on 4 vCPUs (Intel Xeon).", "r²SCAN+rVV10 single point (6 atoms, 384 k-points): 19 s on 4 vCPUs (Intel Xeon).", "Together these used 2.6 vCPU-minutes."]}}